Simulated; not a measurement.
{"formula": "PtSe2", "space_group": "R-3m", "property": "pair of antisites", "of": {"defect": "Pt and Se on each other's sites", "charge": 0}, "method": {"name": "r²SCAN+rVV10 supercell, relaxed in a fixed cell", "program": "dft", "known_error": "It wasn't checked against measurement; in seven tests a larger cell changed it by up to 0.34 eV, and may change it by more where the two atoms aren't neighbours or leave their sites."}, "notes": ["Two nearby atoms of unlike elements, from among Pt and Se, were exchanged in a supercell of 72 atoms that repeats every 12.4 Å, and all atoms were relaxed in the fixed cell.", "Only the neutral defect was calculated, though in a crystal with a gap a charged one may cost less.", "An element's sites are numbered in the order in which the structure lists them.", "The values leave out spin–orbit coupling."], "caution": "The crystal's structure or ground state is in some doubt; see the notes after the results.", "values": {"energy_to_exchange_two_nearby_atoms_eV": 2.83}, "structure": {"cell": {"a": 3.708, "c": 33.216}, "sites": [["Pt", "6c", 0, 0, 0.0804], ["Se", "6c", 0, 0, 0.2132], ["Se", "6c", 0, 0, 0.3745]], "relaxed_in": "r²SCAN+rVV10", "starting_structure": "a calculated one from the Open Quantum Materials Database"}, "ground_state": {"method": "r²SCAN+rVV10", "program": "dft", "energy_above_hull_meV_per_atom": 5, "magnetic_order": "none"}, "notes_on_the_results": {"notes": ["The cheapest pair is Pt–Se2 (2.51 Å), whose exchange takes 2.83 eV.", "The mean distance to the atoms that were nearest to each site goes from 2.51 to 2.68 Å with Se on Pt's site (5 Se and 1 Pt, which end at 2.41 to 3.01 Å) and from 2.51 to 2.58 Å with Pt on Se2's site (1 Se and 2 Pt, which end at 2.41 to 2.67 Å). The distances that shorten by 0.4 Å or more, to under 3.6 Å, are 1 Pt–Se from 3.47 to 2.90 Å and 2 Pt–Se from 3.47 to 3.05 Å.", "The crystal's gap in r²SCAN+rVV10 is 0.18 eV, and the swap leaves no level deep in it, and no free electrons or holes.", "A learned potential (PET-OMat) gave DFT its first guesses, and found no other low minimum by pushing the atoms around this pair, leaving aside any in which it goes back. Also relaxed: Pt–Se1 (2.52 Å), 0.37 eV higher. The relaxation kept any symmetry that the pair has, which may be all that stops its atoms from going back.", "The remaining notes are on the crystal's structure and ground state.", "The crystal lies 5 meV per atom above another structure of this formula, a measured one (COD 1539198) in space group P-3m1.", "In r²SCAN+rVV10, a gap as narrow as this crystal's is often half the real one, or less."]}, "run_times": {"this_property": ["The learned potential PET-OMat, relaxations of a supercell with an antisite pair (72 atoms, 2 defect positions): 68 s on 16 vCPUs (AMD EPYC).", "r²SCAN+rVV10 relaxation in a fixed cell, 3 runs (72 atoms, 8 k-points): from 80 s (4 steps) to 2.1 min (6 steps) on 16 vCPUs (AMD EPYC), summing to 5.2 min.", "r²SCAN+rVV10 single point, 5 runs (72 atoms): from 1.7 min (8 k-points, spin-polarised) to 2.5 min (3×3×3 k-mesh) on 16 vCPUs (AMD EPYC), summing to 11 min.", "r²SCAN+rVV10 single point, 2 runs (6 atoms): 12 s (96 k-points) and 22 s (324 k-points) on 4 vCPUs (AMD EPYC).", "Together these used 4.5 vCPU-hours.", "Its runs, timed or not, include those on the perfect crystal."]}}